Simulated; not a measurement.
{"formula": "TiAu2Zn2", "space_group": "Cmcm", "property": "optical response and colour of a metal", "method": {"name": "r²SCAN", "program": "dft", "known_error": "In our tests on 21 metals, its reflectance near 633 nm missed the measured one by 4 percentage points in the median, but by 19 to 28 in copper, TiN and AuAl₂, and in an earlier test by 38 in VN."}, "notes": ["The spectrum is that of independent particles, without local fields or spin–orbit coupling. The free electrons' damping isn't calculated, but taken as 0.1 eV. The transitions between bands are smeared by 0.1 eV, and their lifetimes, which would smooth peaks and dips, are left out.", "A reflectance is a flat surface's at normal incidence, and the colour is that of its mirror reflection in daylight. They and ε are means over polarisations. The film is free-standing and has that mean ε, and the sunlight is AM1.5G. The sphere is far smaller than the wavelength, and a value for a range is a mean over photon energy. The dip is the lowest clear local minimum from 390 to 750 nm, and its place is only rough.", "r²SCAN puts the filled d bands of Au too high, so any transitions from them begin too low, in a true metal by some tenths of an eV.", "The lowest plasmon is taken as the first energy at which ε₁ rises through zero with an ε₂ under 2, or under 5 if that zero is sharp. The strongest peak of energy loss can lie far higher. Over 8 eV ε₁ often grazes zero, so the plasmon can be many eV wide, and another zero could have counted. Its energy hasn't been tested against measurement."], "structure": {"cell": {"a": 4.218, "b": 17.431, "c": 4.311}, "sites": [["Ti", "4c", 0, 0.1483, 0.25], ["Au", "4c", 0, 0.7443, 0.25], ["Au", "4c", 0, 0.9465, 0.25], ["Zn", "4c", 0, 0.3518, 0.25], ["Zn", "4c", 0, 0.5468, 0.25]], "relaxed_in": "r²SCAN", "starting_structure": "a calculated one from the Alexandria database"}, "values": {"unscreened_plasma_energy_of_free_electrons_eV": 3.78, "least_unscreened_plasma_energy_over_polarisations_eV": 2.39, "polarisation_of_plasmon_and_onset": "along c", "lowest_plasmon_eV": 12.4, "interband_onset_eV": null, "reflectance_percent": {"450 nm": 48, "550 nm": 49, "633 nm": 52, "650 nm": 53}, "permittivity_at_633_nm": {"ε1": 0.64, "ε2": 19}, "dip_in_reflectance": {"wavelength_nm": 410, "reflectance_percent": 46}, "interband_ε2": {"0.5 eV": 60, "0.75 eV": 47, "1 eV": 39, "1.25 eV": 30, "1.5 eV": 25, "2 eV": 18, "3 eV": 15, "5 eV": 9.4}, "colour_CIELAB": {"L*": 76, "a*": 1, "b*": 2, "C*": 2}, "sunlight_absorbed_by_an_opaque_piece_percent": 44, "daylight_through_a_10_nm_film_percent": 26, "width_of_hyperbolic_range_eV": 0.0, "absorption_of_a_small_sphere_in_water_um2_per_um3": {"400 to 700 nm": 14, "700 to 1350 nm": 5.3}, "mean_interband_ε2_from_800_to_2500_nm": 39}, "ground_state": {"method": "r²SCAN", "program": "dft", "energy_above_hull_meV_per_atom": 40, "magnetic_order": "none"}, "notes_on_the_results": {"notes": ["The free electrons' plasma energy is 3.78 eV (3.9 along a, 2.4 along b and 4.7 along c). The plasmon is given for light polarised along c, where the crystal conducts best. That polarisation's ε₁ first rises through zero at 1.48 eV, but with an ε₂ of 19 that is too damped to count as a plasmon. The lowest zero that is sharp, or has little loss, is the plasmon at 12.40 eV.", "Up to 8 eV, the mean ε₂ of the transitions between bands has a local peak of 60 at 0.5 eV. For light polarised along c, the ε₂ of the transitions between bands is already over 1 at 0.3 eV, the lowest energy that is looked at, so no onset is given. A clear window, in which it stays under 1 just above the plasmon, is looked for only where the plasmon lies under 5 eV.", "At 633 nm, by axis, ε is 3.7 + 17i along a, −4.8 + 21i along b and 3.0 + 19i along c. Depending on the polarisation, it reflects 48% along a, 59% along b and 50% along c, a contrast of 12 points by the unrounded values.", "The absorption of a small sphere of it in water has no strong, clear peak between 0.5 and 5 eV, but rises to 56 μm² per μm³ by 5 eV. The sphere's plasmon needs ε₁ near −3.5 and a small ε₂.", "From 1.36 eV to 2.91 eV, ε₁ is negative for one polarisation and positive for another, and that is the widest of several such stretches. But to count as hyperbolic it has to be larger in size than ε₂ in both, and no such range is 0.05 eV wide. Within that stretch it comes nearest at 1.97 eV, where ε is 3.7 + 17i along a, −4.6 + 21i along b and 2.9 + 19i along c."]}, "run_times": {"this_property": ["r²SCAN single point with independent-particle optics (10 atoms, 384 k-points, 192-point k-mesh for the optics, 134 bands, k·p interpolation between the k-points): 99 s on 4 vCPUs (AMD EPYC)."]}}